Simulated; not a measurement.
{"formula": "Y3O3Se", "space_group": "R-3", "property": "phonon spectrum", "method": {"name": "harmonic phonons by finite displacements in r²SCAN", "program": "The DFT code for the forces and phonopy 4.13 for the interpolation, with our own scripts for the force constants and sums", "known_error": "In our tests of r²SCAN on insulators without moments, the highest optical frequency at Γ, without any longitudinal shift, was typically 1.3% from the measured one (91 crystals) and the entropy at 298 K 1.2% (62), with nine in ten within about 6 and 4%, but one soft polar mode was 30% too low."}, "notes": ["The force constants are from frozen waves at 4 distinct wavevectors, on a superlattice that is at least 13 Å across.", "The LO–TO splitting is from Born charges and ε∞ found by perturbation theory with r²SCAN.", "The optical frequencies at Γ are without the shift of the longitudinal modes.", "The sums over the modes are given whether or not the crystal survives to each temperature, and leave out anharmonicity and thermal expansion.", "An instability between the calculated wavevectors could be missed, as could a weak one to a uniform strain.", "The Debye temperature is that of a Debye spectrum with the same mean frequency, and can lie far from the usual one, which rests on the sound waves.", "The dispersion's lines are in the reciprocal axes of the conventional cell, and run from Γ up to the wave that doubles the primitive cell. A point with * is interpolated, which is least sure for the lowest branches, and can make a real mode imaginary. At ζ = 0 the longitudinal modes have their shift for that direction.", "Wavevectors q are in the reciprocal axes of the conventional cell."], "structure": {"cell": {"a": 6.583, "c": 20.246}, "sites": [["Y", "18f", -0.0001, 0.3304, 0.4038], ["O", "18f", 0.0001, 0.3325, 0.6241], ["Se", "6c", 0, 0, 0.1667]], "relaxed_in": "r²SCAN", "starting_structure": "a calculated one from the Alexandria database"}, "values": {"has_imaginary_modes": false, "highest_frequency_cm-1": 557, "optical_frequencies_at_gamma_cm-1": [127, 127, 138, 138, 141, 141, 160, 160, 162, 165, 165, 170, 176, 194, 204, 213, 232, 232, 237, 240, 240, 310, 321, 334, 334, 342, 342, 369, 369, 395, 424, 424, 446, 458, 463, 494, 494, 500, 500], "highest_longitudinal_frequency_at_gamma_cm-1": 554, "frequencies_at_zone_boundary_cm-1": {"q = (0, 0, 3/2)": [70, 70, 100, 100, 115, 132, 132, 137, 137, 144, 157, 165, 169, 169, 170, 170, 175, 205, 224, 233, 233, 239, 239, 249, 309, 325, 334, 334, 337, 337, 370, 370, 422, 422, 449, 458, 463, 498, 498, 500, 500, 557], "q = (1/2, 0, 1/2)": [87, 89, 97, 104, 108, 116, 131, 144, 147, 150, 153, 159, 165, 166, 170, 171, 180, 188, 204, 215, 227, 229, 240, 267, 322, 330, 333, 343, 349, 352, 358, 382, 389, 427, 436, 440, 462, 490, 494, 507, 509, 515], "q = (0, 1/2, 1)": [90, 97, 102, 112, 119, 122, 131, 133, 135, 141, 149, 156, 159, 172, 175, 179, 183, 192, 214, 215, 225, 227, 240, 248, 325, 327, 338, 341, 344, 355, 355, 360, 383, 426, 436, 438, 467, 489, 495, 502, 515, 527]}, "dispersion_cm-1": {"(ζ, 0, 0)": {"ζ = 0": [0, 0, 0, 127, 127, 138, 141, 141, 144, 160, 162, 165, 165, 166, 170, 176, 194, 204, 213, 232, 232, 237, 240, 240, 310, 321, 334, 334, 342, 344, 369, 395, 424, 424, 447, 458, 463, 488, 494, 495, 500, 500], "ζ = 3/4*": [68, 70, 106, 114, 119, 127, 130, 134, 135, 147, 151, 161, 167, 171, 175, 178, 184, 190, 200, 224, 232, 236, 239, 253, 311, 327, 334, 336, 343, 355, 362, 373, 403, 424, 442, 450, 475, 491, 499, 502, 507, 523], "ζ = 3/2": [90, 97, 102, 112, 119, 122, 131, 133, 135, 141, 149, 156, 159, 172, 175, 179, 183, 192, 214, 215, 225, 227, 240, 248, 325, 327, 338, 341, 344, 355, 355, 360, 383, 426, 436, 438, 467, 489, 495, 502, 515, 527]}, "(ζ, ζ, 0)": {"ζ = 0": [0, 0, 0, 127, 127, 138, 141, 141, 144, 160, 162, 165, 165, 166, 170, 176, 194, 204, 213, 232, 232, 237, 240, 240, 310, 321, 334, 334, 342, 344, 369, 395, 424, 424, 447, 458, 463, 488, 494, 495, 500, 500], "ζ = 1/3*": [90, 95, 100, 101, 110, 116, 126, 136, 140, 149, 151, 160, 164, 167, 171, 176, 181, 192, 220, 222, 225, 231, 239, 246, 329, 332, 336, 339, 342, 347, 357, 376, 384, 424, 434, 439, 462, 483, 494, 503, 517, 526], "ζ = 1/2": [90, 97, 102, 112, 119, 122, 131, 133, 135, 141, 149, 156, 159, 172, 175, 179, 183, 192, 214, 215, 225, 227, 240, 248, 325, 327, 338, 341, 344, 355, 355, 360, 383, 426, 436, 438, 467, 489, 495, 502, 515, 527]}, "(0, 0, ζ)": {"ζ = 0": [0, 0, 0, 127, 127, 138, 138, 141, 141, 160, 160, 165, 165, 166, 170, 176, 204, 211, 216, 232, 232, 237, 240, 240, 310, 322, 334, 334, 342, 342, 369, 369, 424, 424, 446, 458, 463, 494, 494, 500, 500, 554], "ζ = 3/4*": [42, 42, 69, 118, 118, 132, 132, 141, 141, 147, 162, 162, 170, 170, 173, 182, 189, 198, 221, 233, 233, 240, 240, 245, 309, 324, 334, 334, 340, 340, 369, 369, 423, 423, 447, 458, 463, 494, 494, 501, 501, 555], "ζ = 3/2": [70, 70, 100, 100, 115, 132, 132, 137, 137, 144, 157, 165, 169, 169, 170, 170, 175, 205, 224, 233, 233, 239, 239, 249, 309, 325, 334, 334, 337, 337, 370, 370, 422, 422, 449, 458, 463, 498, 498, 500, 500, 557]}}, "density_of_states": {"bin_width_cm-1": 40, "percent_of_modes": [0, 2, 9, 16, 16, 10, 3, 1, 14, 5, 6, 5, 10, 2]}, "mean_frequency_cm-1": 270, "mean_frequency_by_element_cm-1": {"Y": 181, "O": 398, "Se": 155}, "debye_temperature_of_the_mean_frequency_K": 518, "widest_gap_cm-1": 42, "branch_groups": [{"branches": 24, "range_cm-1": [0, 267], "kinetic_energy_percent": {"Y": 71, "Se": 25}}, {"branches": 18, "range_cm-1": [309, 557], "kinetic_energy_percent": {"O": 94}}], "zero_point_energy_meV_per_atom": 50.2, "vibrational_free_energy_meV_per_atom": {"50 K": 50, "100 K": 48, "200 K": 36, "298 K": 16, "600 K": -87, "1000 K": -280}, "vibrational_entropy_J_per_K_mol_atoms": {"50 K": 1.5, "100 K": 6.2, "200 K": 16.1, "298 K": 24.0, "600 K": 39.9, "1000 K": 52.3}, "isochoric_heat_capacity_J_per_K_mol_atoms": {"50 K": 3.7, "100 K": 10.4, "200 K": 18.1, "298 K": 21.2, "600 K": 23.9, "1000 K": 24.6}, "isochoric_specific_heat_at_298_K_J_per_g_K": 0.377, "mean_on_site_force_constant_N_per_m": {"Y": 201, "O": 158, "Se": 121}, "rms_displacement_along_one_axis_at_298_K_Å": {"Y": 0.069, "O": 0.078, "Se": 0.075}, "rms_displacement_along_one_axis_at_0_K_Å": {"Y": 0.035, "O": 0.055, "Se": 0.039}, "rms_displacement_by_axis_at_298_K_Å": {"Y": {"c": 0.07, "perpendicular to c": 0.068}, "O": {"c": 0.077, "perpendicular to c": 0.079}, "Se": {"c": 0.067, "perpendicular to c": 0.078}}}, "ground_state": {"method": "r²SCAN", "program": "dft", "energy_above_hull_meV_per_atom": 34, "magnetic_order": "none"}, "notes_on_the_results": {"notes": ["The zone's boundary is listed only where a wave doubles the cell. The softest mode there has 86% of its kinetic energy on Y and 13% on O, and moves the atoms mostly perpendicular to c.", "The remaining notes are on the crystal's structure and ground state.", "At its size, the gap in r²SCAN is typically 20 to 40% too narrow, by our tests, and can be under half the real one."]}, "run_times": {"this_property": ["r²SCAN single point (14 atoms, 200 k-points): 36 s on 4 vCPUs (Intel Xeon).", "r²SCAN single point, 63 runs: from 12 s (14 atoms, 200 k-points) to 66 s (28 atoms, 100 k-points) on 16 vCPUs, summing to 38 min.", "r²SCAN DFPT permittivity and Born charges with their ground state (14 atoms, 100 k-points, further k-points of its own for the field's response): 16 s on 16 vCPUs (AMD EPYC).", "phonopy, phonon spectrum and thermal properties from given force constants (14 atoms): 5 s on 4 vCPUs (AMD EPYC).", "phonopy, phonon density of states from given force constants (14 atoms): 3 s on 4 vCPUs (AMD EPYC).", "phonopy, phonon dispersion from given force constants (14 atoms): 2 s on 4 vCPUs (AMD EPYC).", "Together these used 10 vCPU-hours."]}}